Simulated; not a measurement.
{"material": "amorphous SiO₂/largely crystalline HfO₂ with an oxide layer of 50% V and 50% W", "family": "dipole layers between amorphous silica and largely crystalline hafnia", "design": {"dopant": "V", "codopant": "W", "share": 50}, "added_cations_1e14_per_cm2": {"V": 3.63, "W": 3.63}, "method": "Learned potentials made this structure. NEP89 quenched the two films, and PET-MAD relaxed them, and then, with every mass set to 25 u, melted the middle of the stack at 5000 K, held it at 3200 K for 4.5 ps, cooled it to 1400 K in 9 ps and then to 100 K, and relaxed it. r²SCAN at 500 eV (PAW, Γ point, dipole correction) then relaxed it for up to 12 steps, towards 0.12 eV/Å. Atoms tagged 0 stayed where the potentials put them, and those tagged 2 moved as one body. The undoped stacks' and crystalline oxides' values were calculated beforehand in the DFT code, with the same PAW files. A threshold shift is the vacuum step of a blank, which is the same stack with a layer of HfO₂, less this stack's. Each film's order is measured by the strongest Bragg peak of its outermost 12 cations, which is 1 in a perfect crystal. With only that many atoms, even a glass has a sizeable peak by chance. They are mostly atoms that are held during the melt, so either film can be less ordered nearer the layer. A cell counts only if a chain of bonds to oxygen joins the silica to the hafnia. By our own rule, a bond is within 1.25 times the sum of two covalent radii, or 3.1 Å for Ag, Cd, Hg, Tl, Pb, Bi and Po. This test wasn't applied to the blank's cells, or to those of the check against measurements.", "check_against_measurements": "This method missed its check: for six elements, differences between mean shifts were 0.32 V off, where 0.25 was allowed and predicting no change gives 0.44. That supports a large change's direction, and not its size. The other quantities are unchecked. No measured shift was compared for V. No measured shift was compared for W.", "limits": "There is no silicon channel, gate metal or fixed charge, and the layer was put at the interface by hand. The potentials have no explicit long-range electrostatics. PET-MAD's energies favour large dipoles more than r²SCAN's do, so it probably exaggerates differences between layers. The slab's free faces can set its gap. The melt's height is fixed by an assumed volume for each oxide, which the added thickness mostly repeats.", "zero_of_the_shifts": "The blank only adds HfO₂ to HfO₂, which should shift nothing, yet its vacuum step lies 0.26 ± 0.05 V from that of the stack with no layer, for an unknown cause. So the zero of these shifts is unsure by about that much, and those from the blank were mostly more negative than the measured ones. This layer's mean shift is negative from the blank and positive from the stack with no layer, so the calculation doesn't show which way it moves a threshold.", "threshold_shift_of_all_cells_V": {"mean": -0.227, "standard_error": 0.069, "cells": 107, "mean_from_the_stack_with_no_layer": 0.031}, "left_out_of_the_mean_because": "the gap was under 0.2 eV", "r2SCAN": {"vacuum_step_hafnia_less_silica_eV": -1.733, "slab_gap_eV": 0.005, "highest_filled_state_shares": {"O": 0.23, "Si": 0.01, "Hf": 0.01, "V": 0.71, "W": 0.04}, "lowest_empty_state_shares": {"O": 0.2, "Si": 0.0, "Hf": 0.04, "V": 0.75, "W": 0.01}, "threshold_shift_V": -0.652, "largest_force_left_eV_per_angstrom": 0.373, "dopants": {"V": {"effective_coordination_number": 4.44, "oxygen_bond_angstrom": 1.807, "share_of_its_oxygens_on_Si": 0.25, "share_of_its_oxygens_on_Hf": 0.6}, "W": {"effective_coordination_number": 4.55, "oxygen_bond_angstrom": 1.825, "share_of_its_oxygens_on_Si": 0.32, "share_of_its_oxygens_on_Hf": 0.37}}, "strongest_Bragg_peak_of_the_outermost": {"Hf": 1.0, "Si": 0.48}, "fewest_bonds_to_cut_to_part_the_films": 5, "Si_O_Si_bridges": 41, "oxygens_on_one_Si": 14, "O_O_bonds": 1}, "structure_from_the_learned_potentials": {"cell_angstrom": [10.5, 10.5, 30.0], "elements": "O Si Si Si O O O Si O O O Si Si O Si O Si Si Si O Si O O Si O O O Si Si O O O O O Si O O Si O O Si O O O O Si O O Si O O O O Si O Si O O O Si Si O O Si O O O O O O O O Hf O O Hf O O O O Hf O O Hf Hf O Hf O O O Hf O Hf O O O O O Hf O Hf O O O Hf O O Hf O O Hf Hf O O Hf O O O O Hf Hf O O O O Hf O Hf O O Hf O O O Hf O O O Hf O Hf O O Hf O O O O O O O O O O V O O O O V O O O O V V W W W O O O O W", "tags": "111000111110010001101110010110011100010110000011001010110000011100100001212122111212211222111112212121112212111121222211221111222212112222221121111111111111111111111111111111", "positions_angstrom": [[5.983, 2.298, 11.802], [4.651, 5.469, 10.61], [6.266, 7.456, 9.05], [1.159, 3.825, 5.836], [6.919, 7.622, 5.852], [6.469, 1.469, 6.073], [10.236, 4.343, 9.88], [9.179, 4.822, 11.013], [9.582, 0.591, 13.28], [8.197, 1.063, 11.179], [2.847, 7.643, 12.964], [8.874, 3.632, 6.161], [10.361, 4.846, 8.336], [6.51, 0.845, 13.946], [3.841, 4.795, 5.64], [1.033, 4.197, 7.422], [7.846, 0.888, 6.75], [9.456, 0.155, 11.704], [4.167, 9.588, 9.968], [4.77, 3.497, 5.241], [5.459, 5.714, 13.565], [9.144, 1.059, 8.723], [0.818, 7.403, 11.396], [8.081, 8.376, 6.735], [1.217, 0.791, 8.072], [7.039, 5.416, 13.721], [1.856, 8.238, 7.253], [9.754, 7.547, 11.807], [0.024, 0.161, 8.996], [8.982, 2.022, 6.455], [10.392, 9.069, 8.705], [4.923, 5.107, 12.185], [5.482, 8.667, 9.796], [5.216, 7.272, 13.902], [2.26, 1.358, 6.97], [3.602, 4.779, 7.239], [3.718, 9.927, 8.463], [7.582, 2.47, 11.695], [2.317, 4.683, 5.047], [8.08, 2.662, 13.25], [3.979, 8.327, 13.885], [7.567, 8.204, 8.295], [1.594, 2.268, 5.821], [10.159, 4.002, 5.21], [4.715, 6.122, 5.318], [6.066, 3.047, 6.124], [3.277, 6.363, 10.651], [4.535, 0.344, 10.94], [0.318, 7.854, 7.729], [0.245, 6.421, 8.502], [9.16, 9.04, 11.631], [8.157, 9.908, 6.194], [0.185, 0.381, 10.627], [4.162, 3.597, 8.181], [9.583, 4.658, 12.614], [1.986, 8.129, 16.186], [7.372, 3.883, 5.599], [3.384, 2.216, 7.782], [7.768, 0.681, 8.336], [3.17, 9.232, 7.087], [5.41, 7.195, 6.328], [4.267, 4.156, 9.716], [6.036, 6.264, 10.188], [2.432, 7.535, 11.393], [5.585, 6.609, 7.843], [2.811, 0.039, 6.193], [2.873, 8.896, 10.658], [9.612, 7.793, 6.608], [8.996, 4.578, 7.484], [4.389, 8.449, 6.396], [5.712, 3.369, 7.696], [9.55, 8.896, 17.675], [4.24, 10.498, 24.524], [9.705, 8.646, 21.029], [5.712, 10.499, 23.139], [8.574, 10.297, 20.916], [2.947, 8.755, 24.896], [8.232, 6.997, 22.945], [8.458, 2.217, 15.775], [4.456, 8.764, 20.729], [2.39, 2.142, 17.618], [8.235, 3.498, 22.946], [5.713, 9.166, 17.338], [4.24, 3.498, 24.527], [6.824, 5.251, 23.431], [0.494, 1.928, 17.971], [8.706, 3.426, 20.922], [5.707, 6.999, 23.137], [0.141, 1.748, 24.947], [0.14, 8.749, 24.95], [3.592, 3.676, 20.884], [6.071, 1.535, 17.418], [3.371, 6.964, 20.81], [9.69, 5.256, 21.086], [7.23, 10.438, 19.437], [2.986, 10.499, 22.938], [5.388, 8.747, 24.952], [10.232, 10.458, 19.522], [9.492, 3.498, 24.527], [7.124, 8.712, 21.307], [1.573, 5.253, 23.425], [1.826, 1.652, 21.31], [4.467, 1.789, 20.965], [9.67, 1.548, 21.222], [1.577, 1.75, 23.424], [0.456, 7.001, 23.134], [2.032, 6.824, 19.346], [6.827, 1.748, 23.432], [1.987, 5.146, 21.255], [7.171, 1.866, 21.316], [8.592, 6.977, 20.829], [3.343, 0.042, 20.831], [5.712, 3.499, 23.14], [7.174, 5.125, 20.925], [1.576, 8.751, 23.422], [0.461, 10.5, 23.133], [0.138, 5.25, 24.95], [5.385, 5.25, 24.953], [4.727, 0.204, 19.109], [0.656, 5.266, 19.585], [9.49, 6.999, 24.527], [8.238, 10.492, 22.946], [10.034, 6.913, 19.289], [0.102, 3.314, 20.057], [4.557, 5.378, 21.174], [6.156, 1.81, 19.593], [2.984, 3.501, 22.943], [9.494, 10.496, 24.526], [8.198, 5.251, 24.9], [8.201, 1.751, 24.902], [8.506, 3.835, 17.275], [2.944, 5.254, 24.896], [1.918, 8.892, 21.04], [2.587, 3.478, 19.086], [6.825, 8.749, 23.43], [2.98, 7.008, 22.941], [0.459, 3.501, 23.134], [2.948, 1.751, 24.895], [4.237, 7.0, 24.525], [5.388, 1.748, 24.953], [6.055, 8.692, 19.439], [8.287, 7.248, 15.79], [8.198, 8.748, 24.903], [0.69, 8.525, 19.33], [8.449, 10.07, 15.324], [9.475, 7.124, 13.39], [0.57, 8.342, 15.371], [4.504, 4.981, 14.738], [1.791, 4.982, 13.788], [7.29, 7.125, 19.316], [3.284, 8.592, 15.329], [8.01, 2.855, 19.04], [4.563, 9.698, 13.314], [3.544, 0.763, 16.657], [5.024, 0.222, 17.371], [9.159, 4.803, 15.336], [8.928, 6.439, 10.903], [2.229, 0.66, 19.189], [4.908, 6.715, 19.141], [8.788, 5.543, 13.918], [7.916, 3.812, 10.858], [1.828, 8.774, 17.62], [5.324, 3.729, 19.469], [2.222, 6.44, 16.196], [6.091, 5.428, 19.42], [8.221, 1.294, 14.371], [9.302, 8.638, 15.968], [5.037, 0.922, 12.684], [2.72, 4.986, 15.198], [10.104, 4.593, 17.927], [3.797, 1.846, 13.369], [6.945, 5.001, 17.949], [2.35, 3.485, 16.082], [0.587, 1.545, 19.862]]}, "structure_after_r2SCAN": {"cell_angstrom": [10.5, 10.5, 30.0], "elements": "O Si Si Si O O O Si O O O Si Si O Si O Si Si Si O Si O O Si O O O Si Si O O O O O Si O O Si O O Si O O O O Si O O Si O O O O Si O Si O O O Si Si O O Si O O O O O O O O Hf O O Hf O O O O Hf O O Hf Hf O Hf O O O Hf O Hf O O O O O Hf O Hf O O O Hf O O Hf O O Hf Hf O O Hf O O O O Hf Hf O O O O Hf O Hf O O Hf O O O Hf O O O Hf O Hf O O Hf O O O O O O O O O O V O O O O V O O O O V V W W W O O O O W", "tags": "111000111110010001101110010110011100010110000011001010110000011100100001212122111212211222111112212121112212111121222211221111222212112222221121111111111111111111111111111111", "positions_angstrom": [[6.182, 2.031, 11.879], [4.799, 5.351, 10.553], [6.3, 7.416, 9.051], [1.159, 3.825, 5.836], [6.919, 7.622, 5.852], [6.469, 1.469, 6.073], [10.322, 4.235, 9.824], [9.357, 4.591, 11.09], [9.963, 0.232, 13.197], [8.324, 0.738, 11.257], [3.113, 7.289, 12.857], [8.874, 3.632, 6.161], [10.361, 4.846, 8.336], [6.75, 0.415, 13.886], [3.841, 4.795, 5.64], [1.033, 4.197, 7.422], [7.846, 0.888, 6.75], [9.653, -0.122, 11.647], [4.178, 9.534, 9.974], [4.77, 3.497, 5.241], [5.79, 5.336, 13.43], [9.144, 1.054, 8.754], [0.99, 7.121, 11.349], [8.081, 8.376, 6.735], [1.217, 0.791, 8.072], [7.317, 4.892, 13.55], [1.856, 8.238, 7.253], [9.933, 7.276, 11.807], [0.035, 0.153, 8.973], [8.982, 2.022, 6.455], [10.392, 9.069, 8.705], [5.098, 4.861, 12.066], [5.482, 8.592, 9.791], [5.592, 6.912, 13.701], [2.26, 1.358, 6.97], [3.602, 4.779, 7.239], [3.718, 9.927, 8.463], [7.79, 2.181, 11.814], [2.317, 4.683, 5.047], [8.366, 2.258, 13.328], [4.314, 7.914, 13.737], [7.567, 8.204, 8.295], [1.594, 2.268, 5.821], [10.159, 4.002, 5.21], [4.715, 6.122, 5.318], [6.066, 3.047, 6.124], [3.455, 6.267, 10.503], [4.585, 0.228, 10.988], [0.318, 7.854, 7.729], [0.245, 6.421, 8.502], [9.394, 8.776, 11.532], [8.157, 9.908, 6.194], [0.307, 0.304, 10.574], [4.162, 3.597, 8.181], [9.927, 4.481, 12.606], [2.333, 7.454, 15.915], [7.372, 3.883, 5.599], [3.384, 2.216, 7.782], [7.768, 0.681, 8.336], [3.17, 9.232, 7.087], [5.41, 7.195, 6.328], [4.326, 4.044, 9.713], [6.17, 6.178, 10.14], [2.582, 7.348, 11.327], [5.585, 6.609, 7.843], [2.811, 0.039, 6.193], [2.91, 8.773, 10.648], [9.612, 7.793, 6.608], [8.996, 4.578, 7.484], [4.389, 8.449, 6.396], [5.712, 3.369, 7.696], [9.818, 8.072, 17.172], [5.07, 9.498, 24.217], [10.453, 7.668, 20.771], [6.543, 9.499, 22.832], [9.315, 9.336, 20.593], [3.778, 7.756, 24.589], [9.063, 5.997, 22.638], [9.067, 1.442, 15.733], [5.223, 7.85, 20.468], [3.095, 1.325, 17.243], [9.066, 2.498, 22.639], [6.401, 8.213, 17.042], [5.071, 2.499, 24.22], [7.655, 4.251, 23.124], [1.222, 0.96, 17.669], [9.491, 2.461, 20.623], [6.538, 6.0, 22.83], [0.972, 0.748, 24.64], [0.971, 7.75, 24.643], [4.395, 2.701, 20.542], [6.888, 0.565, 17.164], [4.166, 6.016, 20.47], [10.491, 4.292, 20.77], [7.98, 9.452, 19.137], [3.817, 9.5, 22.632], [6.218, 7.747, 24.645], [10.961, 9.467, 19.194], [10.322, 2.498, 24.22], [7.9, 7.722, 21.008], [2.404, 4.253, 23.118], [2.585, 0.643, 21.004], [5.244, 0.794, 20.736], [10.446, 0.563, 20.907], [2.408, 0.751, 23.117], [1.287, 6.002, 22.827], [2.761, 5.885, 19.058], [7.658, 0.749, 23.125], [2.804, 4.169, 20.944], [7.971, 0.834, 21.029], [9.325, 5.98, 20.515], [4.127, -0.883, 20.501], [6.542, 2.5, 22.833], [7.973, 4.171, 20.75], [2.407, 7.751, 23.116], [1.292, 9.5, 22.826], [0.969, 4.25, 24.643], [6.216, 4.25, 24.646], [5.471, -0.733, 18.805], [1.418, 4.298, 19.265], [10.32, 5.999, 24.22], [9.069, 9.493, 22.64], [10.745, 5.97, 18.967], [0.904, 2.333, 19.79], [5.369, 4.42, 20.826], [6.92, 0.86, 19.301], [3.815, 2.501, 22.636], [10.325, 9.497, 24.219], [9.029, 4.251, 24.594], [9.032, 0.751, 24.595], [9.177, 3.015, 17.037], [3.775, 4.255, 24.589], [2.7, 7.896, 20.804], [3.345, 2.572, 18.757], [7.656, 7.749, 23.123], [3.811, 6.008, 22.634], [1.29, 2.501, 22.828], [3.779, 0.752, 24.588], [5.068, 6.001, 24.218], [6.219, 0.749, 24.646], [6.767, 7.731, 19.104], [8.556, 6.454, 15.414], [9.029, 7.748, 24.596], [1.423, 7.542, 19.188], [8.737, 9.364, 14.97], [9.732, 6.919, 13.394], [0.994, 7.833, 15.074], [4.875, 4.57, 14.611], [2.274, 4.193, 13.46], [7.993, 6.141, 19.032], [3.696, 7.981, 15.233], [8.744, 1.942, 18.809], [4.781, 9.334, 13.204], [4.318, -0.001, 16.393], [5.783, -0.693, 17.054], [9.455, 4.1, 15.251], [9.024, 6.198, 10.957], [2.997, -0.242, 18.865], [5.581, 5.88, 18.885], [9.027, 5.167, 14.044], [8.143, 3.516, 10.971], [2.226, 7.954, 17.406], [6.054, 2.691, 19.231], [2.459, 5.765, 15.832], [6.808, 4.526, 19.187], [8.58, 0.726, 14.29], [9.622, 7.903, 15.471], [5.271, 0.628, 12.754], [3.097, 4.307, 14.927], [10.876, 3.654, 17.652], [4.103, 1.521, 13.594], [7.555, 4.032, 17.691], [2.86, 2.802, 15.877], [1.344, 0.557, 19.518]]}, "notes_on_the_results": {"note": "This is one small cell. Its step scatters from cell to cell by 0.6 to 1.2 V, depending on the layer, so only the mean of many is a prediction. A state's shares are as the DFT code divides it among the atoms, and another division would give other shares. In 26 of the 107 cells in the mean, cutting 3 bonds or fewer would part the two films. The other 81 have a mean shift of −0.27 ± 0.08 V."}, "run_times": ["melt and quench of 2 cells with the learned potential PET-MAD, 64 runs (174 atoms): 2,150 to 5,982 s each on 4 vCPUs (AMD EPYC, Intel Xeon).", "r²SCAN relaxation, 128 runs (174 atoms): 134 to 1,128 s each on 16 vCPUs (AMD EPYC, Intel Xeon).", "HSE06 single point (174 atoms): 727 s on 16 vCPUs (AMD EPYC)."]}